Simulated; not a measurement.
{"formula": "Zn2Al", "space_group": "P-3m1", "property": "plasma frequency and Fermi velocity", "method": {"name": "r²SCAN", "program": "The DFT code and BoltzTraP2 26.3.1", "known_error": "In our tests on 28 metals, its plasma frequencies missed the measured ones by 13% in the median and were mostly too high, most of all in the magnets Fe and FeSn, at 1.7 and 2.6 times the measured."}, "notes": ["BoltzTraP2 interpolated the bands from 1103 irreducible k-points. The sums over the Fermi surface are at 300 K, without spin–orbit coupling. The plasma frequency is Drude's, unscreened. All electrons are taken to have one mean free path λ, which isn't calculated. Correlations that make electrons heavier are left out."], "structure": {"cell": {"a": 2.798, "c": 6.6}, "sites": [["Zn", "2d", "1/3", "2/3", 0.3373], ["Al", "1a", 0, 0, 0]], "relaxed_in": "r²SCAN", "starting_structure": "a calculated one from the Alexandria database"}, "values": {"plasma_frequency_eV": 9.44, "rms_fermi_velocity_1e5_m_per_s": 14.1, "resistivity_times_mean_free_path_1e-16_ohm_m2": 8.21, "lowest_plasma_frequency_eV": 9.28, "highest_plasma_frequency_eV": 9.74, "resistivity_times_mean_free_path_along_best_axis_1e-16_ohm_m2": 7.83, "resistivity_times_mean_free_path_along_worst_axis_1e-16_ohm_m2": 8.42}, "ground_state": {"method": "r²SCAN", "program": "dft", "energy_above_hull_meV_per_atom": 23, "magnetic_order": "none"}, "notes_on_the_results": {"notes": ["The plasma frequency is 9.28 eV in the ab plane and 9.74 along c, with a root mean square of 9.44. On their own k-mesh, these sums have 0.26 states per eV and atom at the Fermi level.", "The resistivity times λ is 8.42 × 10⁻¹⁶ Ω m² in the ab plane and 7.83 along c, with a harmonic mean of 8.21."]}, "run_times": {"this_property": ["r²SCAN single point with band energies, 5 runs (3 atoms, 1,125 k-points): from 5 s (bands at 204 k-points) to 10 s (bands at 1,103 k-points) on 4 vCPUs (AMD EPYC), summing to 38 s.", "BoltzTraP2, band interpolation and Boltzmann transport, 3 runs (3 atoms): from 7 s (3 bands, 204 irreducible k-points) to 16 s (4 bands, 1,103 irreducible k-points) on 4 vCPUs (Intel Xeon), summing to 32 s.", "Together these used 4.7 vCPU-minutes."]}}